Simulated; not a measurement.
{"formula": "MgZr", "space_group": "Pmmn", "property": "orbital make-up of the electronic states", "method": {"name": "r²SCAN, with Löwdin's projections of the states", "program": "our DFT code", "known_error": "In our tests on 61 crystals, our DFT code and VASP agreed within 0.05 eV on a centre and 1 point on a share nine times in ten, but another choice of orbitals often changes a share by 10 to 60% of itself, and typically moves a centre by 0.1 eV, or by 0.3 for an early metal's d and 0.7 for a metal's p."}, "notes": ["Our DFT code projects the states on free atoms' orbitals, made orthogonal by Löwdin's method, and our own script averages over energy, so counts and shares are approximate.", "A shell's centre is the mean energy of the middle 80% of its filled states, over all its element's atoms, and its marks are the means around their 10% and 90% points. Its count includes its share of the bonds, so a formally empty shell has one too.", "Energies are from the Fermi level, and states are counted down to −17 eV. A shell may have gaps between its marks, so its centre is a mean and needn't be a level. Weight in a distant band can pull a mark far out, and the centre too.", "Densities of states are of both spins, and are converged to about 5%, except beside narrow peaks and in dips. Those at the Fermi level are averaged over about 0.1 eV, so beside a steep edge they take in its tail.", "The rest of the states lies in shells that aren't named, such as most elements' outer s, or in no orbital, as between the atoms. Most metals' empty p shells aren't projected on, so their neighbours' counts and shares take in part of that weight."], "caution": "The crystal's structure or ground state is in some doubt; see the notes after the results.", "values": {"filled_shells": {"Zr 4d": {"electrons_per_atom": 3.3, "centre_eV": -1.32, "lower_mark_eV": -2.6, "upper_mark_eV": -0.3}}, "states_at_the_fermi_level_per_eV_per_atom": 0.69, "mean_states_per_eV_per_atom_in_ranges_from_the_fermi_level": {"−1.5 to 0 eV": 0.87, "−0.3 to 0 eV": 0.84, "0 to 0.3 eV": 0.55, "0 to 1.5 eV": 0.79}, "shares_at_the_fermi_level_percent": {"Zr 4d": 71, "the rest": 29}, "states_at_the_fermi_level_per_eV_per_atom_of_its_element": {"Zr 4d": 0.99}}, "structure": {"origin_choice": 2, "cell": {"a": 3.139, "b": 5.197, "c": 11.286}, "sites": [["Mg", "2a", 0.25, 0.25, 0.0496], ["Mg", "2b", 0.25, 0.75, 0.2011], ["Zr", "2a", 0.25, 0.25, 0.5462], ["Zr", "2b", 0.25, 0.75, 0.6959]], "relaxed_in": "r²SCAN", "starting_structure": "a calculated one from the Open Quantum Materials Database"}, "ground_state": {"method": "r²SCAN", "program": "our DFT code", "energy_above_hull_meV_per_atom": 35, "magnetic_order": "antiferromagnetic", "kind_of_order_is_decided_in_this_method": false}, "notes_on_the_results": {"notes": ["Within 1.5 eV of the Fermi level the density of states, per eV and atom and averaged over about 0.1 eV, is highest (1.07) at −0.35 eV. It stays above half of that from −2.78 to +0.13 eV, which reaches beyond those 1.5 eV. Within 1.5 eV of the Fermi level it is lowest (0.51) at +0.15 eV.", "The remaining notes are on the crystal's structure and ground state.", "The crystal lies 35 meV per atom above another structure of this formula, one from OQMD in space group P4/nmm.", "The magnetic order is undecided, since the lowest states are too close to rank with confidence. DFT often gives a metal weak moments that the real one lacks, so this one's may not be real."]}, "run_times": {"this_property": ["Our DFT code, r²SCAN single point with density of states (8 atoms, 308 k-points, 1,638-point k-mesh for the density of states, spin-polarised): 85 s on 16 vCPUs (AMD EPYC)."]}}